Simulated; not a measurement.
{"formula": "Cu2Al2TeSe3", "space_group": "C2", "property": "quasiparticle band gap", "method": {"name": "G₀W₀ from r²SCAN with the DFT code's correction for the incomplete basis, without phonons or spin–orbit coupling, but for the values that name the coupling", "program": "The DFT code, with the basis correction from", "known_error": "In our tests on 40 compounds of Cu, G₀W₀ from r²SCAN with the basis correction and the self-energy's diagonal alone missed 26 measured band gaps by 0.3 eV on average (by 14% in the median) and by 0.8 at worst, and was too wide in 6 and too narrow in 20. It lay from 0.19 eV below to 0.78 eV above the 14 measured optical gaps, which excitons can lower, and differed from them by 7% in the median. Spin–orbit coupling was included in those tests."}, "notes": ["For the gap with spin–orbit coupling, each band edge is moved as the coupling moves it in r²SCAN."], "values": {"band_gap_eV": 2.25, "gap_type": "direct", "valence_top_at": "Γ", "conduction_bottom_at": "Γ", "least_direct_gap_eV": 2.25, "numerical_error_eV": 0.25, "quasiparticle_weight_at_valence_top": 0.73, "quasiparticle_weight_at_conduction_bottom": 0.8, "gap_between_the_same_states_in_r²SCAN_eV": 1.38, "gap_between_the_same_states_with_bare_exchange_eV": 9.9, "band_gap_with_spin_orbit_eV": 2.21, "least_direct_gap_with_spin_orbit_eV": 2.21}, "structure": {"cell": {"a": 12.59, "b": 5.707, "c": 5.71, "beta": 116.33}, "sites": [["Cu", "4c", 0.1308, 0, 0.8678], ["Al", "4c", 0.1294, 0.5241, 0.3908], ["Te", "2a", 0, 0.2559, 0], ["Se", "2b", 0, 0.7636, 0.5], ["Se", "4c", 0.25, 0.2647, 0.746]], "relaxed_in": "r²SCAN", "starting_structure": "a calculated one from the Open Quantum Materials Database"}, "ground_state": {"method": "r²SCAN", "program": "dft", "energy_above_hull_meV_per_atom": 16, "band_gap_eV": 1.38, "band_gap_with_spin_orbit_eV": 1.34, "magnetic_order": "none"}, "notes_on_the_results": {"notes": ["On 96 k-points, with the screening and the empty bands cut off at 100 eV, G₀W₀'s gap is an unconverged 1.81 eV between the final edge states. Extrapolating the mesh, from 30 and 96 points, changes that by +0.01 eV. The DFT code's own correction for the incomplete basis, taken from two further runs on that finer mesh, one without it and one with it and with the program's own choice of bands and screening cutoff, changes it by +0.43 eV. The numerical error is about ±0.25 eV, mostly from the basis. The basis's share of that error isn't measured for this crystal, but is taken as 40% of the correction, and at least 0.25 eV.", "The compact d levels of Cu converge very slowly with the basis in GW, so where they form a band edge, the gap rests on the DFT code's correction for that basis, and may be off by a few tenths of an eV.", "As is usual, this G₀W₀ takes only the self-energy's diagonal, and linearises the quasiparticle equation. The weights Z are from the runs without the basis correction.", "The DFT code gives the quasiparticle levels and their correction for the basis, and our own scripts extrapolate them in k-points and interpolate them onto a denser mesh of k-points."]}, "run_times": {"this_property": ["G₀W₀@r²SCAN quasiparticle energies with their ground state (8 atoms, 30 k-points, 471 bands, 100 eV screening cutoff): 48 s on 4 vCPUs (AMD EPYC).", "G₀W₀@r²SCAN quasiparticle energies with their ground state (8 atoms, 96 k-points, 471 bands, 100 eV screening cutoff): 54 s on 60 vCPUs (Intel Xeon).", "r²SCAN single point with band energies (8 atoms, 48 k-points, bands at 37 k-points): 10 s on 4 vCPUs (AMD EPYC).", "G₀W₀@r²SCAN quasiparticle energies without the basis correction, with their ground state (8 atoms, 96 k-points, 471 bands, 100 eV screening cutoff): 3.2 min on 4 vCPUs (Intel Xeon).", "G₀W₀@r²SCAN quasiparticle energies with the basis correction, with their ground state (8 atoms, 96 k-points, 302 bands, 100 eV screening cutoff): 3.5 min on 4 vCPUs (Intel Xeon).", "r²SCAN+SOC single point with band energies (8 atoms, 48 k-points, with a search for the band edges over many further k-points): 20 s on 16 vCPUs (AMD EPYC).", "Together these used 90 vCPU-minutes."]}}